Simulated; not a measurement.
{"material": "amorphous SiO₂/largely crystalline HfO₂ with an oxide layer of 50% C and 50% Y", "family": "dipole layers between amorphous silica and largely crystalline hafnia", "design": {"dopant": "Y", "codopant": "C", "share": 50}, "added_cations_1e14_per_cm2": {"C": 3.63, "Y": 3.63}, "method": "Learned potentials made this structure. NEP89 quenched the two films, and PET-MAD relaxed them, and then, with every mass set to 25 u, melted the middle of the stack at 5000 K, held it at 3200 K for 4.5 ps, cooled it to 1400 K in 9 ps and then to 100 K, and relaxed it. r²SCAN at 500 eV (PAW, Γ point, dipole correction) then relaxed it for up to 12 steps, towards 0.12 eV/Å. Atoms tagged 0 stayed where the potentials put them, and those tagged 2 moved as one body. The undoped stacks' and crystalline oxides' values were calculated beforehand in the DFT code, with the same PAW files. A threshold shift is the vacuum step of a blank, which is the same stack with a layer of HfO₂, less this stack's. In trials with C alone, no chain of bonds joined the silica to the hafnia in 12 of 16 cells. The shift of such a cell is that of two separate faces with the oxide between them, and not of a bonded gate stack. About half of the carbon was free CO₂.", "check_against_measurements": "This method missed its check: for six elements, differences between mean shifts were 0.32 V off, where 0.25 was allowed and predicting no change gives 0.44. That supports a large change's direction, and not its size. The other quantities are unchecked. No measured shift was compared for C. Measured with Y alone, in other stacks: −0.14 V for 0.1 nm of its oxide, and −0.22 V for 0.7 nm (Zheng et al., IEEE Transactions on Electron Devices, 2022).", "limits": "There is no silicon channel, gate metal or fixed charge, and the layer was put at the interface by hand. The potentials have no explicit long-range electrostatics. PET-MAD's energies favour large dipoles more than r²SCAN's do, so it probably exaggerates differences between layers. The slab's free faces can set its gap. The melt's height is fixed by an assumed volume for each oxide, which the added thickness mostly repeats.", "note": "This is one small glass. Its step scatters from glass to glass by 0.6 to 1.2 V, depending on the layer, so only the mean of many is a prediction. A state's shares are as the DFT code divides it among the atoms, and another division would give other shares.", "zero_of_the_shifts": "The blank only adds HfO₂ to HfO₂, which should shift nothing, yet its vacuum step lies 0.26 ± 0.05 V from that of the stack with no layer, for an unknown cause. So the zero of these shifts is unsure by about that much, and those from the blank were mostly more negative than the measured ones.", "threshold_shift_of_all_cells_V": {"mean": -0.481, "standard_error": 0.088, "cells": 124, "mean_from_the_stack_with_no_layer": -0.215}, "r2SCAN": {"vacuum_step_hafnia_less_silica_eV": -0.515, "slab_gap_eV": 4.184, "highest_filled_state_shares": {"Si": 0.0, "O": 0.95, "Hf": 0.05, "Y": 0.0, "C": 0.0}, "lowest_empty_state_shares": {"Si": 0.12, "O": 0.62, "Hf": 0.15, "Y": 0.08, "C": 0.03}, "threshold_shift_V": -1.179, "largest_force_left_eV_per_angstrom": 0.106, "dopants": {"C": {"effective_coordination_number": 2.44, "oxygen_bond_angstrom": 1.217, "share_of_its_oxygens_on_Si": 0.1, "share_of_its_oxygens_on_Hf": 0.1}, "Y": {"effective_coordination_number": 5.16, "oxygen_bond_angstrom": 2.268, "share_of_its_oxygens_on_Si": 0.5, "share_of_its_oxygens_on_Hf": 0.35}}, "Si_O_Si_bridges": 42, "oxygens_on_one_Si": 12, "O_O_bonds": 0}, "structure_from_the_learned_potentials": {"cell_angstrom": [10.5, 10.5, 30.0], "elements": "Si O O O O O Si O O O O O Si Si O Si O O O Si O O O Si O Si Si Si O O Si Si O Si Si Si O O O Si Si O Si O O Si O O O O O Si O Si O O O O Si O Si O Si O O O O O O O O O O O O O O O Hf Hf O O O O O Hf Hf Hf Hf O O O O O O O Hf O Hf Hf O Hf O Hf Hf O O O O O Hf O O O O O O Hf O O O Hf O O Hf Hf O Hf O O Hf O Hf Hf O Hf O O O O O O Hf Hf Y O Y O O O O O O Y O C O O C C O Y O C O O", "tags": "1101111100111111100001001000011101100010000010000010101010100010111001111112221212212121112122112122222122211121121221121211111222122122111222111111111111111111111111", "positions_angstrom": [[1.845, 0.042, 14.909], [6.76, 8.15, 12.074], [5.498, 1.942, 7.911], [6.95, 0.094, 10.943], [0.846, 1.077, 14.198], [2.741, 6.476, 10.936], [3.012, 5.461, 9.713], [4.127, 3.571, 12.027], [8.62, 5.064, 6.811], [3.021, 6.167, 8.118], [2.155, 2.033, 11.705], [4.969, 1.157, 12.329], [7.157, 8.98, 10.736], [6.56, 1.48, 11.77], [5.963, 5.542, 12.05], [10.003, 5.191, 12.589], [8.663, 8.431, 10.334], [2.45, 4.68, 5.908], [6.457, 4.384, 8.14], [3.416, 8.642, 6.372], [3.221, 0.674, 7.551], [8.45, 6.023, 9.199], [1.993, 8.897, 7.168], [6.089, 3.212, 7.089], [9.767, 5.709, 16.02], [8.752, 9.887, 7.433], [2.376, 6.126, 6.603], [6.188, 8.374, 7.923], [5.011, 3.895, 6.085], [3.933, 1.591, 10.019], [5.34, 4.291, 11.21], [3.783, 2.052, 11.59], [9.232, 0.253, 6.134], [9.461, 7.032, 9.978], [0.645, 5.888, 15.201], [0.744, 7.982, 7.695], [3.233, 3.182, 7.904], [9.786, 8.64, 7.606], [0.422, 7.35, 9.253], [7.53, 5.58, 7.927], [8.826, 3.444, 6.712], [0.48, 1.343, 7.751], [0.002, 1.269, 6.192], [3.533, 9.895, 5.342], [4.549, 4.862, 9.895], [3.462, 3.5, 6.304], [7.404, 2.807, 6.241], [4.726, 8.61, 7.306], [8.807, 0.345, 8.753], [3.287, 2.171, 5.398], [4.76, 7.557, 13.538], [3.953, 1.818, 8.453], [0.294, 3.817, 12.109], [2.821, 0.724, 5.945], [6.349, 2.971, 10.982], [9.991, 2.781, 5.785], [7.733, 1.673, 12.821], [9.069, 2.975, 8.254], [6.161, 6.911, 12.961], [6.768, 6.92, 7.505], [9.789, 1.638, 8.812], [0.836, 6.633, 6.765], [1.148, 3.077, 10.902], [7.237, 9.408, 7.259], [3.299, 0.652, 15.537], [0.024, 2.107, 10.196], [1.903, 4.184, 9.974], [3.229, 7.18, 5.691], [1.272, 0.677, 5.431], [9.718, 6.192, 11.367], [7.16, 6.586, 14.194], [6.15, 8.555, 9.527], [8.884, 8.692, 16.704], [7.755, 5.606, 17.447], [9.115, 3.756, 18.978], [10.049, 5.405, 24.609], [1.992, 5.411, 24.648], [7.56, 3.663, 22.84], [4.472, 3.48, 20.156], [0.844, 0.155, 24.229], [0.913, 1.653, 20.113], [10.086, 3.654, 22.652], [1.993, 8.904, 24.648], [5.823, 4.836, 16.005], [4.794, 5.417, 24.59], [2.608, 0.776, 19.735], [3.424, 8.909, 23.114], [7.461, 3.589, 20.167], [5.738, 5.366, 17.904], [6.843, 8.962, 20.938], [4.795, 1.916, 24.592], [3.609, 1.893, 21.098], [10.086, 7.157, 22.652], [4.835, 7.161, 22.631], [0.784, 6.766, 18.016], [5.469, 0.048, 18.777], [8.677, 5.412, 23.136], [5.779, 7.297, 18.831], [8.676, 1.912, 23.136], [0.844, 7.157, 24.23], [7.562, 7.164, 22.84], [6.085, 0.165, 24.224], [4.794, 8.914, 24.588], [4.441, 8.841, 18.653], [0.846, 3.656, 24.231], [2.306, 0.157, 22.83], [4.834, 3.66, 22.635], [8.728, 2.211, 21.025], [5.972, 3.403, 18.468], [8.635, 7.254, 19.409], [6.086, 3.664, 24.223], [8.357, 5.279, 21.045], [3.746, 4.876, 18.283], [7.234, 5.414, 24.653], [3.309, 5.051, 20.915], [2.308, 3.66, 22.833], [10.049, 8.913, 24.608], [7.736, 5.111, 15.409], [1.414, 4.408, 15.32], [1.996, 1.906, 24.648], [8.93, 4.521, 13.596], [6.086, 7.164, 24.22], [6.002, 5.123, 20.185], [0.461, 6.134, 13.554], [1.866, 8.312, 17.152], [9.56, 5.812, 18.482], [6.298, 1.511, 15.847], [3.425, 1.909, 23.116], [7.236, 1.916, 24.658], [7.558, 0.166, 22.842], [7.059, 6.998, 20.529], [7.234, 8.916, 24.654], [3.424, 5.412, 23.116], [5.771, 0.134, 20.774], [2.306, 7.16, 22.829], [8.676, 8.915, 23.134], [2.878, 7.627, 19.093], [0.577, 5.005, 19.872], [7.97, 3.004, 15.496], [4.833, 0.162, 22.635], [10.054, 1.906, 24.604], [10.084, 0.153, 22.649], [2.35, 5.804, 19.341], [10.404, 3.217, 20.577], [4.467, 2.332, 16.8], [3.418, 2.288, 18.699], [2.649, 7.166, 12.995], [3.912, 8.417, 16.674], [1.043, 9.715, 16.062], [1.356, 10.011, 9.939], [3.904, 9.65, 20.587], [3.125, 9.268, 11.232], [6.717, 9.086, 16.01], [9.519, 2.189, 13.86], [6.106, 2.171, 20.702], [7.528, 1.75, 15.631], [2.553, 9.959, 18.277], [3.055, 5.191, 13.986], [7.821, 8.925, 16.347], [2.238, 9.635, 10.578], [3.398, 3.449, 15.31], [4.551, 9.451, 14.857], [2.561, 9.339, 13.949], [2.692, 4.357, 14.841], [1.7, 7.046, 15.507], [8.404, 0.868, 15.457]]}, "structure_after_r2SCAN": {"cell_angstrom": [10.5, 10.5, 30.0], "elements": "Si O O O O O Si O O O O O Si Si O Si O O O Si O O O Si O Si Si Si O O Si Si O Si Si Si O O O Si Si O Si O O Si O O O O O Si O Si O O O O Si O Si O Si O O O O O O O O O O O O O O O Hf Hf O O O O O Hf Hf Hf Hf O O O O O O O Hf O Hf Hf O Hf O Hf Hf O O O O O Hf O O O O O O Hf O O O Hf O O Hf Hf O Hf O O Hf O Hf Hf O Hf O O O O O O Hf Hf Y O Y O O O O O O Y O C O O C C O Y O C O O", "tags": "1101111100111111100001001000011101100010000010000010101010100010111001111112221212212121112122112122222122211121121221121211111222122122111222111111111111111111111111", "positions_angstrom": [[1.897, 0.223, 14.608], [6.836, 8.193, 12.034], [5.498, 1.942, 7.911], [6.914, 0.114, 10.849], [0.86, 1.256, 13.95], [2.7, 6.538, 10.867], [2.977, 5.487, 9.697], [4.15, 3.578, 12.003], [8.62, 5.064, 6.811], [3.021, 6.167, 8.118], [2.161, 2.068, 11.656], [4.976, 1.159, 12.301], [7.167, 9.006, 10.681], [6.544, 1.505, 11.663], [5.949, 5.597, 11.928], [9.965, 5.205, 12.493], [8.669, 8.476, 10.252], [2.45, 4.68, 5.908], [6.457, 4.384, 8.14], [3.416, 8.642, 6.372], [3.221, 0.674, 7.551], [8.45, 6.036, 9.176], [1.993, 8.897, 7.168], [6.089, 3.212, 7.089], [9.795, 5.712, 15.832], [8.752, 9.887, 7.433], [2.376, 6.126, 6.603], [6.188, 8.374, 7.923], [5.011, 3.895, 6.085], [3.944, 1.588, 10.012], [5.318, 4.317, 11.149], [3.78, 2.07, 11.574], [9.232, 0.253, 6.134], [9.452, 7.063, 9.931], [0.678, 6.0, 15.045], [0.744, 7.982, 7.695], [3.233, 3.182, 7.904], [9.786, 8.64, 7.606], [0.427, 7.358, 9.239], [7.53, 5.58, 7.927], [8.826, 3.444, 6.712], [0.48, 1.343, 7.751], [0.002, 1.269, 6.192], [3.533, 9.895, 5.342], [4.5, 4.862, 9.852], [3.462, 3.5, 6.304], [7.404, 2.807, 6.241], [4.726, 8.61, 7.306], [8.807, 0.345, 8.753], [3.287, 2.171, 5.398], [4.732, 7.684, 13.329], [3.953, 1.818, 8.453], [0.272, 3.839, 12.045], [2.821, 0.724, 5.945], [6.316, 2.991, 10.893], [9.991, 2.781, 5.785], [7.73, 1.694, 12.684], [9.069, 2.975, 8.254], [6.112, 6.966, 12.845], [6.768, 6.92, 7.505], [9.789, 1.638, 8.812], [0.836, 6.633, 6.765], [1.143, 3.093, 10.869], [7.237, 9.408, 7.259], [3.341, 0.84, 15.192], [0.021, 2.101, 10.19], [1.874, 4.206, 9.937], [3.229, 7.18, 5.691], [1.272, 0.677, 5.431], [9.663, 6.22, 11.302], [7.072, 6.579, 14.083], [6.133, 8.538, 9.519], [8.947, 8.579, 16.082], [7.669, 5.74, 17.097], [9.051, 3.904, 18.582], [9.962, 5.574, 24.186], [1.905, 5.58, 24.225], [7.473, 3.831, 22.417], [4.424, 3.623, 19.81], [0.757, 0.324, 23.805], [0.856, 1.85, 19.504], [9.999, 3.823, 22.228], [1.906, 9.073, 24.225], [5.738, 4.703, 15.758], [4.706, 5.586, 24.166], [2.587, 0.968, 19.29], [3.337, 9.078, 22.69], [7.409, 3.731, 19.795], [5.686, 5.548, 17.63], [7.067, 9.11, 20.622], [4.708, 2.085, 24.168], [3.389, 2.159, 20.694], [9.999, 7.325, 22.229], [4.748, 7.33, 22.208], [0.834, 6.938, 17.633], [5.845, 0.065, 18.419], [8.59, 5.581, 22.713], [5.848, 7.486, 18.445], [8.589, 2.081, 22.712], [0.757, 7.326, 23.807], [7.475, 7.333, 22.417], [5.998, 0.334, 23.8], [4.707, 9.083, 24.164], [4.561, 9.073, 18.198], [0.758, 3.825, 23.807], [2.219, 0.326, 22.407], [4.747, 3.829, 22.212], [8.679, 2.342, 20.597], [5.988, 3.563, 18.157], [8.691, 7.403, 18.932], [5.999, 3.832, 23.8], [8.325, 5.447, 20.617], [3.708, 4.963, 17.88], [7.147, 5.583, 24.23], [3.259, 5.23, 20.505], [2.221, 3.829, 22.41], [9.962, 9.082, 24.184], [7.648, 5.051, 15.197], [1.531, 4.583, 15.22], [1.908, 2.075, 24.224], [8.86, 4.519, 13.448], [5.999, 7.333, 23.797], [5.958, 5.316, 19.781], [0.412, 6.153, 13.42], [1.958, 8.49, 16.805], [9.586, 5.928, 18.053], [6.221, 1.393, 15.438], [3.338, 2.078, 22.693], [7.149, 2.085, 24.235], [7.471, 0.335, 22.418], [7.148, 7.179, 20.093], [7.146, 9.084, 24.23], [3.337, 5.58, 22.692], [5.912, 0.255, 20.409], [2.218, 7.328, 22.405], [8.589, 9.084, 22.711], [3.035, 7.742, 18.629], [0.572, 5.111, 19.394], [7.882, 2.935, 15.339], [4.746, 0.331, 22.211], [9.966, 2.075, 24.181], [9.997, 0.322, 22.226], [2.347, 5.967, 18.916], [10.358, 3.354, 20.135], [4.601, 2.66, 16.393], [3.569, 2.349, 18.278], [2.604, 7.358, 12.892], [3.991, 8.654, 16.234], [1.092, 9.882, 15.739], [1.37, 10.015, 9.891], [4.02, 9.912, 20.078], [3.365, 9.305, 10.844], [6.743, 9.047, 15.542], [9.508, 2.23, 13.722], [6.024, 2.307, 20.366], [7.47, 1.666, 15.359], [2.638, 10.116, 17.876], [3.038, 5.346, 13.725], [7.863, 8.844, 15.807], [2.37, 9.664, 10.359], [3.367, 3.456, 14.82], [4.658, 9.79, 14.459], [2.589, 9.571, 13.58], [2.711, 4.472, 14.551], [1.697, 7.236, 15.161], [8.379, 0.817, 15.215]]}, "run_times": ["melt and quench of 2 cells with the learned potential PET-MAD, 64 runs (166 atoms): 2,106 to 6,745 s each on 4 vCPUs (AMD EPYC, Intel Xeon).", "r²SCAN relaxation, 125 runs (166 atoms): 161 to 999 s each on 16 vCPUs (AMD EPYC, Intel Xeon).", "HSE06 single point, 4 runs (166 atoms): 435 to 1,223 s each on 16 vCPUs (AMD EPYC, Intel Xeon)."]}